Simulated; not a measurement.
{"formula": "Sc2MgMn", "space_group": "P4/mmm", "property": "magnetocrystalline anisotropy and orbital moments", "method": {"name": "r²SCAN with spin–orbit coupling, in the projected form, by second variation, summed by tetrahedra", "program": "dft", "known_error": "On 20 ferromagnetic metals in our tests, given their measured structures and orders, it had the measured easy direction for 16 and the anisotropy constant within a factor of two for 10, but another order can reverse its sign. r²SCAN has no unique form for spins that can tilt. On 60 random magnets with small cells, in the DFT code but with smearing, older PAW data and coarser k-meshes, the spin–orbit part in its multicollinear form, which we trust less, differed from the projected form's by a median of 21%, and had the other sign for 6. In the projected form, second variation came within 10% of self-consistent runs for 56 of the 58 of those that had both."}, "notes": ["The anisotropy is for 0 K, and includes the dipolar energy. We haven't tested the orbital moments against measurements.", "The remaining notes are on the crystal's structure and ground state.", "r²SCAN can give a metal moments that are too large, or that the real one lacks, and can choose the wrong order."], "structure": {"cell": {"a": 3.429, "c": 7.288}, "sites": [["Sc", "2g", 0, 0, 0.2766], ["Mg", "1c", 0.5, 0.5, 0], ["Mn", "1d", 0.5, 0.5, 0.5]], "relaxed_in": "r²SCAN", "starting_structure": "a calculated one from the Alexandria database"}, "values": {"anisotropy_constant_MJ_per_m3": -0.13, "anisotropy_energy_meV_per_magnetic_atom": -0.071, "easy_plane_at_right_angles_to": "c", "direction_is_clear_of_the_k_point_error": true, "field_that_turns_it_out_of_the_plane_T": 0.86, "spin_magnetisation_T": 0.39, "orbital_moments_μB": {"spins along c": {"Mn": 0.01}, "spins along a": {"Mn": 0.01}}}, "ground_state": {"method": "r²SCAN", "program": "dft", "energy_above_hull_meV_per_atom": 3, "magnetic_order": "ferromagnetic"}, "notes_on_the_results": {"notes": ["Spin–orbit coupling is added to the collinear state by second variation. In r²SCAN the spin moments within atomic spheres are Sc −0.31, Mg −0.04, Mn 3.94 μB. The magnetic atoms are taken to be those of Mn.", "The spins lie in the plane at right angles to c. Along c they cost 0.071 meV per magnetic atom more, so K = −0.132 MJ/m³, to within about 0.003 from the k-points and how they are summed.", "In meV per magnetic atom, the energy along a less that along c is made of +0.001 from spin–orbit coupling in second variation with smearing, +0.001 from removing the smearing and −0.073 from the dipolar fields between the atoms (without a sample's shape). Half the change in each element's spin–orbit energy is Sc −0.005, Mg +0.000, Mn +0.007. That splits what two elements cause together equally between them, and would add up to the first part if second order were exact. The shares leave out what removing the smearing adds, so they are at best a rough guide to which element causes the anisotropy.", "Orbital moments are means over a site's atoms, projected on orthogonalised (Löwdin) atomic orbitals, in second variation, and positive where parallel to the atom's spin.", "As a magnet it has no easy axis, and so no magnetic hardness.", "The dipolar part is summed over the spin density of the run without spin–orbit coupling. It leaves out each atom's field on itself, taking an atom to be all the points that lie nearest to it. With touching spheres as the atoms, it would be −0.069 meV per magnetic atom, in place of −0.073.", "In its projected form, r²SCAN sees the spin density only along the direction that is being tested, so a tilt of the spins away from that direction has no exchange field.", "The finest k-mesh has 3,456 points. The directions' energies are summed on it by tetrahedra, which have no smearing but converge more slowly with the k-mesh. The density, the spin and orbital moments and the elements' shares have a Gaussian smearing of 0.1 eV. The PAW data and the cutoff, of 528 eV, are the defaults of the DFT code."]}, "run_times": {"this_property": ["r²SCAN single point (4 atoms, 432 k-points, spin-polarised): 20 s on 4 vCPUs (Intel Xeon).", "NumPy and SciPy, dipolar sum over the spin density: 2 s on 4 vCPUs (Intel Xeon).", "r²SCAN single point with force-theorem magnetic anisotropy, continued from the converged state (4 atoms, 432 k-points, 3,456-point k-mesh for the non-self-consistent bands, spin-polarised): 1.9 min on 4 vCPUs (Intel Xeon).", "Together these used 8.9 vCPU-minutes."]}}